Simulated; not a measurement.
{"formula": "Pd2Ag3", "space_group": "P4/mmm", "property": "relaxed structure and formation energy", "method": {"name": "r²SCAN", "program": "dft", "known_error": "On alloys and other crystals with few anions or none in our tests, it missed measured formation enthalpies by 0.05 eV per atom and volumes by 1.5% on average. Its competing phases and elements may have used any of our builds. Put on one zero, their energies agreed within 0.13 meV per atom in nine of ten, but about one magnetic run in fifty ended in another state."}, "notes": ["A learned potential took the relaxation's first steps, and DFT finished it. No distortion of lower symmetry was looked for, except any that an order of spins or orbitals brings, so the crystal may be unstable against one.", "The hull is built from a list of measured and predicted phases of these elements, in the same method. Most of those were relaxed by a learned potential and then loosely by DFT, which in a few left the potential's cell as it was.", "In our tests the cohesive energies of 22 transition metals missed by 0.4 eV per atom on average, and a compound carries its elements' errors in proportion.", "The states at the Fermi level are averaged over about 0.1 eV.", "A label such as Pd1 counts that element's sites, in the structure's order.", "The formation energy is relative to fcc Pd (ferromagnetic in r²SCAN, unlike the real metal; the moments lower that metal by about 10 meV per Pd atom) and fcc Ag.", "Our list of phases has no other structure of this formula, so none was compared."], "values": {"formation_energy_eV_per_atom": -0.037, "energy_above_hull_meV_per_atom": 39, "cohesive_energy_eV_per_atom": 3.4, "band_gap_eV": 0.0, "states_at_fermi_level_per_eV_per_atom": 0.22, "unenhanced_sommerfeld_coefficient_mJ_per_K2_per_mol_of_atoms": 0.52, "density_g_per_cm3": 10.89, "volume_Å3_per_atom": 16.36, "magnetic_order": "none", "dimensions_of_bonding": 3, "is_polar": false, "nearest_neighbours_Å": {"Pd–Ag": 2.75, "Ag–Ag": 2.82}, "neighbours": {"Pd1": "9 Ag (4 at 2.75, 4 at 2.76 and 1 at 3.25 Å) and 5 Pd (1 at 3.16 and 4 at 3.20 Å)", "Pd2": "8 Ag (4 at 2.75 and 4 at 2.76 Å) and 6 Pd (2 at 3.16 and 4 at 3.20 Å)", "Ag1": "12 Ag (8 at 2.82 and 4 at 3.20 Å) and 2 Pd at 3.25 Å", "Ag2": "8 Pd at 2.76 Å and 6 Ag (2 at 3.15 and 4 at 3.20 Å)", "Ag3": "4 Pd at 2.75 Å and 9 Ag (4 at 2.82, 1 at 3.16 and 4 at 3.20 Å)", "Ag4": "8 Pd (4 at 2.75 and 4 at 2.76 Å) and 6 Ag (1 at 3.15, 1 at 3.16 and 4 at 3.20 Å)"}, "lowest_mixture_of_other_formulas": [{"formula": "Pd4Ag5", "space_group": "C2/m", "share_of_atoms": 0.771, "formation_energy_eV_per_atom": -0.076, "structure_is_from": "Alexandria"}, {"formula": "PdAg3", "space_group": "P4/mmm", "share_of_atoms": 0.229, "formation_energy_eV_per_atom": -0.075, "structure_is_by_analogy": true}], "energy_above_that_mixture_meV_per_atom": 39}, "structure": {"cell": {"a": 3.199, "c": 15.99}, "sites": [["Pd", "2g", 0, 0, 0.2035], ["Pd", "2g", 0, 0, 0.4012], ["Ag", "1a", 0, 0, 0], ["Ag", "1d", 0.5, 0.5, 0.5], ["Ag", "2h", 0.5, 0.5, 0.1052], ["Ag", "2h", 0.5, 0.5, 0.3029]], "relaxed_in": "r²SCAN", "before_relaxation": {"source": "a guess, made by putting other elements into another crystal's structure, and relaxing or resizing it with learned potentials", "space_group": "P4/mmm", "cell": {"a": 3.231, "c": 15.823}, "sites": [["Pd", "2g", 0, 0, 0.2042], ["Pd", "2g", 0, 0, 0.4019], ["Ag", "1a", 0, 0, 0], ["Ag", "1d", 0.5, 0.5, 0.5], ["Ag", "2h", 0.5, 0.5, 0.1056], ["Ag", "2h", 0.5, 0.5, 0.3035]]}}, "notes_on_the_results": {"notes": ["The relaxed crystal is itself among the listed phases, one built by analogy with a form of Pd₂Cu₃.", "No lower state came from starting with parallel spins."]}, "run_times": {"relaxation_and_ground_state": ["The learned potential PET-MAD, first guess at the structure, which DFT may not use (10 atoms): 18 s on 4 vCPUs (AMD EPYC).", "r²SCAN single point, 5 runs (10 atoms): from 9 s (256 k-points, light settings) to 21 s (256 k-points, spin-polarised, light settings) on 4 vCPUs (AMD EPYC), summing to 69 s.", "r²SCAN relaxation, 2 runs (10 atoms): 9 s (256 k-points, 6 steps) and 16 s (512 k-points, 7 steps) on 16 vCPUs (AMD EPYC).", "r²SCAN single point with band energies (10 atoms, 288 k-points, bands at 162 k-points): 11 s on 16 vCPUs (AMD EPYC).", "Together these used 15 vCPU-minutes."]}}